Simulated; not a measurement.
{"formula": "Hf6MoPt", "space_group": "I4/mmm", "property": "electric field gradients and quadrupole couplings", "method": {"name": "r²SCAN", "program": "dft", "known_error": "These runs use's own PAW data, which differ from the ground state's."}, "notes": ["The gradients are for atoms at rest. Vzz is the tensor's principal value of largest size. A coupling is the size of eQVzz/h, for the isotope's tabulated quadrupole moment Q (Stone, IAEA, INDC(NDS)-0833, 2021). A site's number counts its element's sites in the structure's order.", "Spin–orbit coupling is left out, which can move the gradients at and beside Hf and Pt. In our tests it moved some heavy elements' by next to nothing, and Bi's in Bi₂Se₃ by over half.", "We haven't compared a gradient at Pt with measurement, so the known error doesn't cover it."], "caution": "Some of these results are doubtful; see the notes after them.", "values": {"sites": {"Hf1": {"Vzz_1e21_V_per_m2": 9.59, "asymmetry": 0.0, "isotope": "177Hf", "quadrupole_coupling_size_MHz": 782, "highest_NQR_line_MHz": 167}, "Hf2": {"Vzz_1e21_V_per_m2": 1.94, "asymmetry": 0.43, "isotope": "177Hf", "quadrupole_coupling_size_MHz": 158, "highest_NQR_line_MHz": 33.3}, "Mo": {"Vzz_1e21_V_per_m2": -5.17, "asymmetry": 0.0, "isotope": "95Mo", "quadrupole_coupling_size_MHz": 2.75, "highest_NQR_line_MHz": 0.825}, "Pt": {"Vzz_1e21_V_per_m2": 11.2, "asymmetry": 0.0, "Vzz_axis": "along c"}}}, "structure": {"cell": {"a": 4.644, "c": 14.873}, "sites": [["Hf", "4e", 0, 0, 0.2449], ["Hf", "8g", 0, 0.5, 0.1106], ["Mo", "2a", 0, 0, 0], ["Pt", "2b", 0, 0, 0.5]], "relaxed_in": "r²SCAN", "starting_structure": "a calculated one from the Alexandria database"}, "ground_state": {"method": "r²SCAN", "program": "dft", "energy_above_hull_meV_per_atom": 83, "magnetic_order": "none"}, "notes_on_the_results": {"notes": ["By Löwdin's projections in the DFT code, Pt's d orbitals hold 8.81 electrons, and dxy + dx²−y² − (dxz + dyz)/2 − dz² is +0.04, with z along the axis of Vzz. These counts move charge from anions to cations, so they compare only between sites with like neighbours, and to about 0.03 electron. A positive imbalance makes Vzz more positive, but uneven p orbitals, which aren't counted, often outweigh it.", "The gradient at Pt is what is left of large parts that cancel.", "At Hf1, Hf2 and Mo, a coarser mesh of k-points may change the gradient by up to a quarter, or by 0.04 × 10²¹ V/m² where it is small."]}, "run_times": {"this_property": ["r²SCAN single point with electric field gradients (8 atoms, 2,700 k-points): 61 s on 4 vCPUs (Intel Xeon).", "r²SCAN single point with electric field gradients on a coarser k-mesh as a check (8 atoms, 1,200 k-points): 2.3 min on 4 vCPUs (Intel Xeon).", "r²SCAN single point (8 atoms, 576 k-points): 51 s on 4 vCPUs (Intel Xeon).", "Together these used 17 vCPU-minutes."]}}